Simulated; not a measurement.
{"formula": "SrYInBr6", "space_group": "P-31c", "property": "refractive index and optical absorption", "method": {"name": "r²SCAN+rVV10 by independent particles, moved to HSE06's gap, without excitons, local fields, phonons or spin–orbit coupling", "program": "dft", "known_error": "In our tests on 54 crystals with direct gaps over 1.2 eV, it missed the refractive index measured below the gap by 3% on average, while Abbe numbers were about a quarter too high, and absorption near the edge was often only half the measured."}, "notes": ["The onsets share the error of HSE06's gap. In our tests on 31 oxides and halides of Zn, Cd, Ga, In, Ge, Sn or Sb, HSE06's gap was nearly always narrower than the measured one, by 0.55 eV on average.", "The remaining notes are on the crystal's structure and ground state.", "The gap of a halide in r²SCAN+rVV10 is typically 25 to 35% too narrow, by our tests."], "values": {"refractive_index_at_long_wavelengths": 1.89, "electronic_permittivity": 3.55, "refractive_index_at_589_nm": 1.95, "refractive_index_at_589_nm_by_polarisation": {"across c": 1.96, "along c": 1.94}, "birefringence_at_long_wavelengths": 0.02, "birefringence_at_589_nm": 0.02, "abbe_number": 18, "onset_of_direct_absorption_at_1_per_μm_eV": 4.03, "onset_above_band_gap_eV": 0.25, "onset_of_direct_absorption_at_10_per_μm_eV": 4.23, "direct_absorption_at_589_nm_per_μm": 0, "efficiency_of_an_ideal_solar_cell_0.5_μm_thick_by_direct_absorption_percent": 0.0}, "structure": {"cell": {"a": 7.595, "c": 13.278}, "sites": [["Sr", "2c", "1/3", "2/3", 0.25], ["Y", "2d", "2/3", "1/3", 0.25], ["In", "2b", 0, 0, 0], ["Br", "12i", 0.0237, 0.377, 0.6277]], "relaxed_in": "r²SCAN+rVV10", "starting_structure": "a calculated one from the Alexandria database"}, "ground_state": {"method": "r²SCAN+rVV10", "program": "dft", "energy_above_hull_meV_per_atom": 44, "magnetic_order": "none"}, "notes_on_the_results": {"notes": ["Every transition is moved up by 0.58 eV, which makes the least direct gap 3.99 eV, as in HSE06. The band gap in HSE06 is 3.77 eV, and without phonons nothing is absorbed between the two.", "The transition across r²SCAN+rVV10's least direct gap, at Γ, is allowed: its Kane energy 2|p|²/m is 1.39 eV, as a mean over polarisations (1.6 across c and 0.89 along c). That is summed over the 3 transitions within about 0.03 eV of the lowest.", "The polarisations' onsets lie close together: their spread, from where one reaches 1 per μm to where all do, is 0.06 eV.", "Up to 11 eV, the mean ε₂, smoothed by 0.1 eV, has peaks of 3.5 at 4.4 eV, 4.1 at 6.5 eV, 3.9 at 8.0 eV and 3.5 at 9.2 eV."]}, "run_times": {"this_property": ["HSE06 single point with band energies (18 atoms, 12 k-points, bands at 3 k-points): 33 s on 16 vCPUs (AMD EPYC).", "r²SCAN+rVV10 single point with independent-particle optics (18 atoms, 48 k-points, 208 bands, k·p interpolation between the k-points): 1.7 min on 4 vCPUs (Intel Xeon).", "r²SCAN+rVV10 single point with independent-particle optics (18 atoms, 48 k-points, 1 k-point for the optics, 65 empty bands): 50 s on 4 vCPUs (Intel Xeon).", "Together these used 19 vCPU-minutes."]}}